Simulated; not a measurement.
{"formula": "HfZrO4", "space_group": "I4_1md", "property": "dielectric response", "method": {"name": "r²SCAN perturbation theory, at 0 K", "program": "dft", "known_error": "In our tests against measurements, in r²SCAN, electronic permittivities under 5, in transition metals' compounds, were typically 10% off (4 crystals), and static ones over 40 were from 6 to 130% too high, the largest worst (8, mostly measured at room temperature)."}, "notes": ["The indices and the reflectance, at normal incidence, hold well below the gap and above the vibrations, and the polarisability is by Clausius and Mossotti's relation. A single permittivity is a mean over directions, and the single index and the reflectance follow from the mean electronic permittivity. The principal indices are listed lowest first, and the birefringence is their spread.", "Tensors have x along a and y in the plane of a and b, and a Born tensor is that of the atom at its site's listed position, with a row for each direction of the field. An element's sites are numbered in the structure's order.", "The listed frequencies are harmonic, at Γ and transverse, with each degenerate set given once. Stability away from Γ wasn't calculated.", "The static permittivity is for a cell that keeps its shape, so it leaves out any part from a piezoelectric strain.", "The values leave out spin–orbit coupling.", "The remaining notes are on the crystal's structure and ground state.", "The gap in r²SCAN is typically 20 to 30% too narrow, by our tests."], "structure": {"cell": {"a": 7.178, "c": 10.43}, "sites": [["Hf", "8b", 0, 0.2498, 0], ["Zr", "8b", 0, 0.2502, 0.501], ["O", "4a", 0, 0, 0.1514], ["O", "4a", 0, 0, 0.4016], ["O", "4a", 0, 0, 0.6531], ["O", "4a", 0, 0, 0.9029], ["O", "16c", 0.2482, 0.2489, 0.8488]], "relaxed_in": "r²SCAN", "starting_structure": "a calculated one from the Alexandria database"}, "values": {"static_permittivity": 74.2, "electronic_permittivity": 4.9, "ionic_permittivity": 69.3, "refractive_index": 2.21, "principal_refractive_indices": [2.133, 2.253, 2.253], "birefringence": 0.12, "reflectance_below_the_gap": 0.143, "electronic_polarisability_Å3_per_formula_unit": 9.06, "static_permittivity_tensor": [[103, 0, 0], [0, 103, 0], [0, 0, 17.4]], "electronic_permittivity_tensor": [[5.07, 0, 0], [0, 5.07, 0], [0, 0, 4.55]], "born_charges_e": [{"site": "Hf", "mean": 5.31, "tensor": [[5.6, 0, 0], [0, 5.52, -0.04], [0, -0.04, 4.81]]}, {"site": "Zr", "mean": 5.39, "tensor": [[5.62, 0, 0], [0, 5.71, 0.03], [0, 0.04, 4.85]]}, {"site": "O1", "mean": -2.73, "tensor": [[-3.67, 0, 0], [0, -2.04, 0], [0, 0, -2.46]]}, {"site": "O2", "mean": -2.7, "tensor": [[-2.07, 0, 0], [0, -3.58, 0], [0, 0, -2.44]]}, {"site": "O3", "mean": -2.63, "tensor": [[-3.44, 0, 0], [0, -2.08, 0], [0, 0, -2.37]]}, {"site": "O4", "mean": -2.66, "tensor": [[-2.05, 0, 0], [0, -3.53, 0], [0, 0, -2.4]]}, {"site": "O5", "mean": -2.67, "tensor": [[-2.06, 0, -0.01], [0, -3.55, 0.03], [-0.01, 0.05, -2.41]]}], "infrared_active_frequencies_cm-1": [76, 82, 98, 125, 130, 142, 159, 174, 233, 237, 272, 307, 323, 324, 342, 344, 444, 448, 454, 458, 524, 525, 553, 575, 595, 661, 686, 686, 724], "permittivity_that_each_adds": [44.5, 5.7, 9.15, 1.24, 0.01, 0.07, 0.01, 0.0, 0.01, 0.04, 0.0, 0.0, 0.02, 3.82, 0.0, 0.38, 0.0, 2.63, 0.01, 1.65, 0.0, 0.01, 0.0, 0.0, 0.0, 0.0, 0.0, 0.0, 0.0], "other_optical_frequencies_cm-1": [95, 95, 126, 170, 176, 193, 230, 276, 323, 323, 342, 407, 409, 454, 526, 552, 576, 576, 600, 654, 687], "highest_polar_longitudinal_frequency_cm-1": 735}, "measured": ["Measured on Hf0.5Zr0.5O2 (alloy, mixed orthorhombic/tetragonal): static permittivity 36 (298 K, 10 nm ALD film, oxygen-rich (10 s ozone dose), 1 kHz, zero bias, small-signal capacitance).", "Measured on Hf0.5Zr0.5O2 (alloy, mixed orthorhombic/tetragonal): static permittivity 61 (298 K, 10 nm ALD film, oxygen-deficient (0.1 s ozone dose), 1 kHz, zero bias, small-signal capacitance).", "Measured on Hf0.5Zr0.5O2 (alloy): static permittivity 61 (10 nm film, 1 kHz, zero bias, oxygen-deficient (0.1 s ozone dose), mixed orthorhombic/tetragonal, small-signal capacitance)."], "ground_state": {"method": "r²SCAN", "program": "dft", "energy_above_hull_meV_per_atom": 37, "magnetic_order": "none"}, "notes_on_the_results": {"notes": ["Of the 69.3 that the ions add to the mean permittivity, 44.5 comes from the vibration at 76 cm⁻¹ (kinetic energy 66% O and 31% Hf), 9.15 from that at 98 cm⁻¹ (67% Hf, 18% O and 16% Zr) and 5.70 from that at 82 cm⁻¹ (65% Hf, 23% O and 12% Zr). The polar vibrations' mean frequency, weighted by what each adds and taken over inverse squares, is 85 cm⁻¹.", "The lowest optical vibration's kinetic energy is 66% O and 31% Hf, and the highest one's 100% O."]}, "run_times": {"this_property": ["r²SCAN DFPT Γ-point phonons, permittivity and Born charges with their ground state (24 atoms, 75 k-points, further k-points of its own for the field's response): 1.8 min on 16 vCPUs (AMD EPYC)."]}}